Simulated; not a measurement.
{"series": "Ions by the loss of H from SiHₙ(NsBu2), in the gas", "what_changes": "the number of H ligands, n", "about": "These values are gathered from the members' own records, and the series may have further members that aren't given here. A pair of members is compared in the methods that have both. The methods disagree on it if two put it in opposite orders, each by more than any stated margin, and it's otherwise too close to tell if one is within that margin. Signs are counted likewise. A percentage is null where the mean size is within the margin. Agreement between methods doesn't show that they're right.", "quantities": [{"quantity": "the threshold at 0 K of dissociative attachment, with the electron on what is lost, in eV", "methods_and_checks": ["A threshold is the least energy that an electron has to bring for the parts at rest, with no barrier or resonance calculated, and a negative one means that the step gives out energy. Single points in PySCF, in a triple-zeta basis with diffuse functions (quadruple zeta for CCSD(T)), on ωB97X-D3(BJ) structures, with a shared spin–orbit shift and, unless the value is vertical, zero-point energy. A member may never have been made. Each ion has the lowest form that any start reached. Other isomers weren't searched for, and may lie lower. Thresholds of attachment aren't checked against measurements."], "members": [{"member": "e⁻ + SiH(NsBu2) → Si(NsBu2) + H⁻", "ωB97M-V": 2.54, "PBE0-D3(BJ)": 2.49, "r²SCAN-D4": 2.41, "B2GP-PLYP-D3(BJ)": 2.66}, {"member": "e⁻ + SiH2(NsBu2) → SiH(NsBu2) + H⁻", "ωB97M-V": 1.27, "PBE0-D3(BJ)": 1.63, "r²SCAN-D4": 1.66, "B2GP-PLYP-D3(BJ)": 1.61}, {"member": "e⁻ + SiH3(NsBu2) → SiH2(NsBu2) + H⁻", "ωB97M-V": 3.03, "PBE0-D3(BJ)": 2.97, "r²SCAN-D4": 2.88, "B2GP-PLYP-D3(BJ)": 3.17}], "agreement": {"margin": 0.05, "all methods": {"on_each_member's_sign": {"agree": 3, "disagree": 0}, "on_each_pair's_order": {"agree": 3, "disagree": 0}}, "PBE0-D3(BJ) against ωB97M-V": {"on_each_member's_sign": {"agree": 3, "disagree": 0}, "on_each_pair's_order": {"agree": 3, "disagree": 0}, "mean_difference": 0.0833, "mean_absolute_difference_as_percent_of_the_mean_size": 6.9, "mean_absolute_difference_in_changes_between_members_as_percent_of_their_mean_size": 23.9}, "r²SCAN-D4 against ωB97M-V": {"on_each_member's_sign": {"agree": 3, "disagree": 0}, "on_each_pair's_order": {"agree": 3, "disagree": 0}, "mean_difference": 0.0367, "mean_absolute_difference_as_percent_of_the_mean_size": 9.8, "mean_absolute_difference_in_changes_between_members_as_percent_of_their_mean_size": 30.7}, "B2GP-PLYP-D3(BJ) against ωB97M-V": {"on_each_member's_sign": {"agree": 3, "disagree": 0}, "on_each_pair's_order": {"agree": 3, "disagree": 0}, "mean_difference": 0.2, "mean_absolute_difference_as_percent_of_the_mean_size": 8.8, "mean_absolute_difference_in_changes_between_members_as_percent_of_their_mean_size": 12.5}}}, {"quantity": "the threshold at 0 K of dissociative ionisation, in eV", "methods_and_checks": ["A threshold is the least energy that an electron has to bring for the parts at rest, with no barrier or resonance calculated, and a negative one means that the step gives out energy. Single points in PySCF, in a triple-zeta basis with diffuse functions (quadruple zeta for CCSD(T)), on ωB97X-D3(BJ) structures, with a shared spin–orbit shift and, unless the value is vertical, zero-point energy. A member may never have been made. Each ion has the lowest form that any start reached. Other isomers weren't searched for, and may lie lower. The check that follows covers only the members that are marked as within it. On 16 measured thresholds of dissociative ionisation (of halomethanes, three hydrides and three carbonyls), ωB97M-V is off by a mean of 0.25 eV (2.1%), which passes the limit of 3% that was set beforehand, as do its trends."], "members": [{"member": "e⁻ + SiH(NsBu2) → Si(NsBu2)⁺ + H + 2 e⁻", "ωB97M-V": 8.88, "PBE0-D3(BJ)": 8.88, "r²SCAN-D4": 8.97, "B2GP-PLYP-D3(BJ)": 8.9}, {"member": "e⁻ + SiH2(NsBu2) → SiH(NsBu2)⁺ + H + 2 e⁻", "ωB97M-V": 9.65, "PBE0-D3(BJ)": 9.5, "r²SCAN-D4": 9.57, "B2GP-PLYP-D3(BJ)": 9.64}, {"member": "e⁻ + SiH3(NsBu2) → SiH2(NsBu2)⁺ + H + 2 e⁻", "ωB97M-V": 9.65, "PBE0-D3(BJ)": 9.55, "r²SCAN-D4": 9.6, "B2GP-PLYP-D3(BJ)": 9.54, "CCSD(T)": 9.7}], "agreement": {"margin": 0.05, "all methods": {"on_each_member's_sign": {"agree": 3, "disagree": 0}, "on_each_pair's_order": {"agree": 2, "disagree": 0, "too_close_to_tell": 1}}, "PBE0-D3(BJ) against ωB97M-V": {"on_each_member's_sign": {"agree": 3, "disagree": 0}, "on_each_pair's_order": {"agree": 2, "disagree": 0, "too_close_to_tell": 1}, "mean_difference": -0.0833, "mean_absolute_difference_as_percent_of_the_mean_size": 0.9, "mean_absolute_difference_in_changes_between_members_as_percent_of_their_mean_size": 19.5}, "r²SCAN-D4 against ωB97M-V": {"on_each_member's_sign": {"agree": 3, "disagree": 0}, "on_each_pair's_order": {"agree": 2, "disagree": 0, "too_close_to_tell": 1}, "mean_difference": -0.0133, "mean_absolute_difference_as_percent_of_the_mean_size": 0.8, "mean_absolute_difference_in_changes_between_members_as_percent_of_their_mean_size": 22.1}, "B2GP-PLYP-D3(BJ) against ωB97M-V": {"on_each_member's_sign": {"agree": 3, "disagree": 0}, "on_each_pair's_order": {"agree": 2, "disagree": 0, "too_close_to_tell": 1}, "mean_difference": -0.0333, "mean_absolute_difference_as_percent_of_the_mean_size": 0.5, "mean_absolute_difference_in_changes_between_members_as_percent_of_their_mean_size": 16.9}}}, {"quantity": "the threshold at 0 K of dissociative attachment, with the electron on what remains, in eV", "methods_and_checks": ["A threshold is the least energy that an electron has to bring for the parts at rest, with no barrier or resonance calculated, and a negative one means that the step gives out energy. Single points in PySCF, in a triple-zeta basis with diffuse functions (quadruple zeta for CCSD(T)), on ωB97X-D3(BJ) structures, with a shared spin–orbit shift and, unless the value is vertical, zero-point energy. A member may never have been made. Each ion has the lowest form that any start reached. Other isomers weren't searched for, and may lie lower. Thresholds of attachment aren't checked against measurements."], "members": [{"member": "e⁻ + SiH(NsBu2) → Si(NsBu2)⁻ + H", "note": "The singlet of Si(NsBu2)⁻ lies too close to its triplet to be sure of its spin.", "ωB97M-V": 3.16, "PBE0-D3(BJ)": 2.78, "r²SCAN-D4": 2.72, "B2GP-PLYP-D3(BJ)": 3.02}, {"member": "e⁻ + SiH2(NsBu2) → SiH(NsBu2)⁻ + H", "ωB97M-V": 1.98, "PBE0-D3(BJ)": 1.97, "r²SCAN-D4": 2.0, "B2GP-PLYP-D3(BJ)": 2.06}, {"member": "e⁻ + SiH3(NsBu2) → SiH2(NsBu2)⁻ + H", "ωB97M-V": 2.55, "PBE0-D3(BJ)": 2.48, "r²SCAN-D4": 2.52, "B2GP-PLYP-D3(BJ)": 2.64, "CCSD(T)": 2.58}], "agreement": {"margin": 0.05, "all methods": {"on_each_member's_sign": {"agree": 3, "disagree": 0}, "on_each_pair's_order": {"agree": 3, "disagree": 0}}, "PBE0-D3(BJ) against ωB97M-V": {"on_each_member's_sign": {"agree": 3, "disagree": 0}, "on_each_pair's_order": {"agree": 3, "disagree": 0}, "mean_difference": -0.153, "mean_absolute_difference_as_percent_of_the_mean_size": 6.0, "mean_absolute_difference_in_changes_between_members_as_percent_of_their_mean_size": 31.4}, "r²SCAN-D4 against ωB97M-V": {"on_each_member's_sign": {"agree": 3, "disagree": 0}, "on_each_pair's_order": {"agree": 3, "disagree": 0}, "mean_difference": -0.15, "mean_absolute_difference_as_percent_of_the_mean_size": 6.4, "mean_absolute_difference_in_changes_between_members_as_percent_of_their_mean_size": 39.0}, "B2GP-PLYP-D3(BJ) against ωB97M-V": {"on_each_member's_sign": {"agree": 3, "disagree": 0}, "on_each_pair's_order": {"agree": 3, "disagree": 0}, "mean_difference": 0.01, "mean_absolute_difference_as_percent_of_the_mean_size": 4.0, "mean_absolute_difference_in_changes_between_members_as_percent_of_their_mean_size": 19.5}}}]}